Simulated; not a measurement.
{"title": "Selective deposition: a molecule's loss from a full layer of Hhfac [hexafluoroacetylacetone (enol)] on bare W(110), by H₂ [hydrogen]", "notation": "A star marks what is bound to the surface. Where an atom or a bond is called the face's, it may be the layer's.", "scope": "Only a few sorts of loss were searched, and “the by-product” is whatever leaves the layer. The co-reactant has to react within the layer. Any that splits elsewhere on the metal and diffuses in is left out. No other isomer of what leaves was searched.", "series": [{"series": "Selective deposition: a molecule's loss from a layer of Hhfac [hexafluoroacetylacetone (enol)] on each surface, by H₂ [hydrogen]", "what_changes": "the surface"}, {"series": "Selective deposition: a molecule's loss from a layer of each inhibitor on bare W(110), by H₂ [hydrogen]", "what_changes": "the inhibitor"}, {"series": "Selective deposition: a molecule's loss from a layer of Hhfac [hexafluoroacetylacetone (enol)] on bare W(110), by each co-reactant", "what_changes": "the co-reactant"}], "method": {"slab": "The slab was cut from the bulk crystal, with 4 atomic layers. The lowest 2 are held at the bulk's places. Its pattern was then repeated in a wider cell. It carries a layer of C₅HO₂F₆ from Hhfac, held by C–W, O–W and F–W bonds (Hhfac → C₅HO₂F₆* + ½ H₂), with 3 in the cell, or 2.0 per nm². Learned potentials proposed that packing, and it's full by our own criterion. For each sort of loss up to three molecules were tried, from the half that the potential finds better held (or the nearest pairs, for a disulfide), and the easiest is given. A weaker one may go sooner, and the last ones later. For this record DFT relaxed all but the 42 held atoms of the slab's 126 (W₈₄C₁₅H₃O₆F₁₈), in a periodic cell of 12.94 by 12.94 Å at 118° (1.48 nm²) that is 27.5 Å high.", "dft": "Plane-wave PAW DFT, with a cutoff of 570 eV (around which the plane waves fade out), a 2×2 mesh of k-points shifted from Γ by 0.5 and 0.5 of a step, Gaussian smearing of 0.2 eV and a dipole correction. Each gas is one molecule in a box, at the same cutoff. Structures were converged on r²SCAN+rVV10's own forces, to 0.03 eV/Å unless a doubt says otherwise, by our optimiser, in which a learned potential only chooses the next point. Each energy is then a single point with a search for lower electronic states, magnetic ones included. The values in optB88-vdW, rev-vdW-DF2 and RPBE are such single points on r²SCAN+rVV10's structures, and not those methods' own minima or saddles. RPBE has no dispersion term, so can put a state that dispersion binds, as it does a large adsorbed molecule, far too high.", "search_for_poses": "The bound state is the lowest unreacted one that the searches for reactions met, so only places near the reacting sites were tried.", "search_for_reactions": "The sorts of reaction were chosen by rule, from the molecule's groups and the face's sites. Each was searched with the potential PET-MAD (PET-MAD-S 1.6, learned from r²SCAN without spin), with D3(BJ) added, from many docked starts at a few sites of each kind, by climbing from half-made bonds and by driving them. DFT followed the likeliest paths of the likeliest sorts, going by their tops and by how firmly their products are held. A product is its own path's, and a lower one may lie at another site. A saddle has a negative curvature in DFT, and was followed down on both sides. No barrier was searched for between the gas, the bound state and a path's own start. A lower path, or another reaction altogether, may exist.", "warnings": "The optimiser's points go through the program's interface for dynamics, which can warn of a trajectory's energy whenever the search jumps to an unrelated structure. A real change of electronic state at a given structure shows against its single point, and is then listed as a doubt.", "states": "All of these are r²SCAN+rVV10's, unless a key names another method. An atom's number is its place in the cell, and a bonded neighbour is any atom within about 1.3 times the sum of the covalent radii, which at a saddle can be a mere contact. Energies count from the surface before the step, with any arriving gas far away. An imaginary wavenumber is from DFT's curvature along a direction that the optimiser's model gave, so its size is a lower limit. Where a molecule has no bound empty level, its LUMO is a state of its box. A d band's centre is taken from 10 eV below the Fermi level to 5 eV above. The dipole is the whole cell's, and is positive where its positive end is on top. Lists of vibrations hold the other atoms still, and so can give a smaller imaginary one. Positions are those of the molecule and the atoms that hold it, with the vacuum along +z."}, "known_errors": ["This method's transition states missed our check against measurements: r²SCAN+rVV10 put 18 of 19, mostly of small molecules on silicon and metals, lower against the gas than experiments do, and was off by 0.38 eV on average (76% of their mean size, or 3.7 decades in a rate at 250 °C), and rev-vdW-DF2 by 0.30 eV (59%). A second check judged r²SCAN+rVV10's mean errors by pass marks that we fixed beforehand. Its measurements are mostly of small molecules, and its desorptions mostly of weakly bound ones, near 200 K. The 55 free-energy barriers to desorption from metals were 22% off, mostly too high, which passes, but is no better than guessing one value for all (rev-vdW-DF2 was 30% off, mostly too low, and misses). Without Au and Ag r²SCAN+rVV10's error is 32%, which would miss. The 31 on bare oxides and graphite were 18% off, which passes (rev-vdW-DF2 was 29% off, and misses). The 20 prefactors of desorption were 1.5 decades off, mostly too high, which only just passes, but is no better than guessing one value for all. The 16 free-energy barriers to a first reaction on metals were 26% off, mostly too low, which misses (rev-vdW-DF2 was 26% off, mostly too low, and misses). The 14 free-energy barriers to a layer's decomposition on metals were 51% off, mostly too high, which misses, and is no better than guessing one value for all (rev-vdW-DF2 was 50% off, and misses). The worst was four times too high, in a perfect layer that left its fragments no free site, and 3 more layers gave no value. The 10 chances that a precursor reacts at a collision were 4.2 decades off, too high in 8, which misses, and is no better than guessing one value for all (rev-vdW-DF2 was 4.0 decades off, too high in 8, and misses). About half of those references are our estimates from the dose that saturates a face, whereas the calculation is for its best site. The 12 chances that H₂ or CH₄ reacts at a collision with a metal were 1.6 decades off, too high in 12, which passes (rev-vdW-DF2 was 1.0 decades off, too high in 10, and passes). The 43 full layers' densities were 27% off, which misses. On metals the outcome was right for 42 of 43 molecules that react on heating, and 18 of 27 that leave whole, which misses. Another 5 of its slowest cases hadn't ended. No rate was checked for a precursor of Mo, Ru or Hf, on a native oxide, or for any precursor on a layer.", "Outside the rates, energies are electronic ones, extrapolated to no smearing, with no zero-point, thermal or entropy terms and no spin–orbit coupling. They hold for this slab and coverage, and the slab's size wasn't varied for this case.", "The layer is one small, perfect patch, and its neighbours' rearranging adds noise to every energy. A molecule beside a gap, a step or an earlier loss may go much sooner. One that has made further bonds to the face or to its neighbours, which this layer leaves out, may go much later.", "These are calculated steps on ideal slabs, and no forecast of whether or where a film grows, even where the methods agree. A rule that we built on such steps called 22 of 50 published cases of selective deposition rightly (44%), where always saying “no selectivity” gets 25."], "doubts": ["Some of these results are doubtful; see the notes after them."], "binding": {"value": {"quantity": "adsorption energy, which is negative where it binds. With its sign turned it's the barrier to desorption, if none lies in the way of adsorption", "eV": {"r²SCAN+rVV10": -0.66, "optB88-vdW": -0.44, "rev-vdW-DF2": -0.5, "RPBE": -0.22}, "agreement": "The slab's 3 methods with dispersion agree on the sign, and span 0.22 eV, or 33% of r²SCAN+rVV10's value. RPBE, without dispersion, has the same sign as r²SCAN+rVV10."}, "held_by": "2 bonds between its H and the face's W", "shortest_distances_Å": {"its H to the face's W": 1.85}, "its_most_stretched_bond": "H–H, by 21%", "states": {"the surface alone": {"bonded_neighbours_Å": {"W68": "10 W at 2.65 to 3.20"}, "bader_charges_e": {"W68": -0.01}, "work_function_eV": 5.25, "d_band_centres_from_the_fermi_level_eV": {"W68": -0.2}, "dipole_e_Å": -0.16}, "the free molecule": {"bonded_neighbours_Å": {"H127": "H128 0.74", "H128": "H127 0.74"}, "bader_charges_e": {"H127": 0.0, "H128": 0.0}, "homo_lumo_gap_eV": {"r²SCAN+rVV10": 10.91}}, "the bound molecule": {"bonded_neighbours_Å": {"W68": "H127 1.85, H128 1.86, 10 W at 2.66 to 3.24", "H127": "H128 0.90, W68 1.85", "H128": "H127 0.90, W68 1.86"}, "bader_charges_e": {"W68": 0.14, "H127": -0.08, "H128": -0.07, "sum over the atoms from the gas": -0.15}, "work_function_eV": 5.22, "dipole_e_Å": -0.13}}, "vibrations": {"method": "r²SCAN+rVV10, harmonic, with imaginary wavenumbers written as negative", "moving_atoms": "H2", "zero_point_energy_less_the_reactants_eV": 0.1, "wavenumbers_per_cm": [2332, 1729, 957, 421, 405, 268]}, "positions_Å": "W68 4.97 2.17 12.66; H127 4.87 1.84 14.48; H128 5.05 2.72 14.43"}, "reactions": [{"sort": "the group's replacement by the co-reactant", "equation": "C₅HF₆O₂* + H₂ → Hhfac + H*", "reacting_bonds": {"where_the_path's_search_began": "at a W atom bonded to one O and ten W, for the second molecule that was tried", "bonds_to_form": ["H128–O103"], "bonds_to_break": ["H127–H128"], "pairs_that_the_search_drew_together": ["H127–W69"], "bonds_free_to_break_or_stay": ["O99–W70", "O99–W75", "C100–W71", "C101–W65", "C101–W71", "C102–W65", "O103–W69", "O103–W70", "F107–W64"]}, "outcome": "5 saddles were found on the path.", "values": [{"quantity": "barrier, from the bound molecule to the highest saddle", "eV": {"r²SCAN+rVV10": 1.4, "optB88-vdW": 1.26, "rev-vdW-DF2": 1.27, "RPBE": 1.24}, "agreement": "The slab's 3 methods with dispersion span 0.14 eV, or 10% of r²SCAN+rVV10's value."}, {"quantity": "energy of the highest saddle, from the reactants apart", "eV": {"r²SCAN+rVV10": 0.74, "optB88-vdW": 0.83, "rev-vdW-DF2": 0.77, "RPBE": 1.02}, "agreement": "The slab's 3 methods with dispersion agree on the sign, and span 0.09 eV, or 12% of r²SCAN+rVV10's value. RPBE, without dispersion, has the same sign as r²SCAN+rVV10."}, {"quantity": "largest rise to a saddle on the path itself, between the two states that give it in r²SCAN+rVV10", "definition": "The energy of saddle 5 less that of intermediate 2. It's the path's largest rise from a minimum to a later saddle.", "eV": {"r²SCAN+rVV10": 2.25, "optB88-vdW": 2.03, "rev-vdW-DF2": 2.05, "RPBE": 1.98}, "agreement": "The slab's 3 methods with dispersion span 0.22 eV, or 10% of r²SCAN+rVV10's value."}, {"quantity": "reaction energy with all the products on the surface, from the reactants apart", "eV": {"r²SCAN+rVV10": 0.21, "optB88-vdW": 0.37, "rev-vdW-DF2": 0.32, "RPBE": 0.47}, "agreement": "The slab's 3 methods with dispersion agree on the sign, and span 0.16 eV, or 76% of r²SCAN+rVV10's value. RPBE, without dispersion, has the same sign as r²SCAN+rVV10."}, {"quantity": "reaction energy with the by-product in the gas, from the reactants apart", "eV": {"r²SCAN+rVV10": 3.64, "optB88-vdW": 3.34, "rev-vdW-DF2": 3.14, "RPBE": 0.74}, "agreement": "The slab's 3 methods with dispersion agree on the sign, and span 0.50 eV, or 14% of r²SCAN+rVV10's value. RPBE, without dispersion, has the same sign as r²SCAN+rVV10."}, {"quantity": "desorption energy of the by-product, which includes the surface's relaxation afterwards, with no barrier searched for", "eV": {"r²SCAN+rVV10": 3.43, "optB88-vdW": 2.97, "rev-vdW-DF2": 2.83, "RPBE": 0.28}, "agreement": "The slab's 3 methods with dispersion agree on the sign, and span 0.60 eV, or 17% of r²SCAN+rVV10's value. RPBE, without dispersion, has the same sign as r²SCAN+rVV10."}], "states": [{"state": "the path's start", "is": "a minimum", "energy_eV": -0.66, "lengths_Å": {"H128–O103": 3.66, "H127–H128": 0.9, "H127–W69": 3.55, "O99–W70": 2.12, "O99–W75": 2.1, "C100–W71": 2.2, "C101–W65": 2.34, "C101–W71": 2.57, "C102–W65": 2.19, "O103–W69": 2.19, "O103–W70": 2.08, "F107–W64": 2.46}, "bonded_neighbours_Å": {"W64": "F107 2.46, 10 W at 2.67 to 3.17", "W65": "C102 2.19, C101 2.34, 10 W at 2.60 to 3.27", "W69": "O103 2.19, 10 W at 2.68 to 3.27", "W70": "O103 2.08, O99 2.12, 10 W at 2.59 to 3.30", "W71": "C100 2.20, C101 2.57, 10 W at 2.71 to 3.30", "W75": "O99 2.10, 10 W at 2.61 to 3.17", "O99": "C100 1.43, W75 2.10, W70 2.12", "C100": "O99 1.43, C101 1.48, C108 1.51, W71 2.20", "C101": "H112 1.09, C102 1.47, C100 1.48, W65 2.34, W71 2.57", "C102": "O103 1.41, C101 1.47, C104 1.50, W65 2.19", "O103": "C102 1.41, W70 2.08, W69 2.19", "F107": "C104 1.41, W64 2.46", "H127": "H128 0.90, W68 1.85", "H128": "H127 0.90, W68 1.86"}, "bader_charges_e": {"W64": 0.16, "W65": 0.27, "W69": 0.29, "W70": 0.55, "W71": 0.32, "W75": 0.36, "O99": -1.14, "C100": 0.25, "C101": -0.27, "C102": 0.29, "O103": -1.13, "F107": -0.67, "H127": -0.08, "H128": -0.07, "sum over the atoms from the gas": -0.15}, "work_function_eV": 5.22, "dipole_e_Å": -0.13, "other_bonds_since_the_reactants": "W68–H127 and W68–H128 formed"}, {"state": "saddle 1", "is": "a saddle", "energy_eV": -0.64, "lengths_Å": {"H128–O103": 3.32, "H127–H128": 1.06, "H127–W69": 3.37, "O99–W70": 2.13, "O99–W75": 2.1, "C100–W71": 2.2, "C101–W65": 2.34, "C101–W71": 2.57, "C102–W65": 2.19, "O103–W69": 2.19, "O103–W70": 2.08, "F107–W64": 2.45}, "angles_deg": {"H127–H128–O103": 156, "W69–O103–H128": 47, "W70–O103–H128": 126}, "imaginary_wavenumber_per_cm": 709, "bonded_neighbours_Å": {"W64": "F107 2.45, 10 W at 2.66 to 3.17", "W65": "C102 2.19, C101 2.34, 10 W at 2.60 to 3.28", "W69": "O103 2.19, 10 W at 2.69 to 3.28", "W70": "O103 2.08, O99 2.13, 10 W at 2.59 to 3.29", "W71": "C100 2.20, C101 2.57, 10 W at 2.71 to 3.29", "W75": "O99 2.10, 10 W at 2.61 to 3.17", "O99": "C100 1.43, W75 2.10, W70 2.13", "C100": "O99 1.43, C101 1.48, C108 1.51, W71 2.20", "C101": "H112 1.09, C102 1.47, C100 1.48, W65 2.34, W71 2.57", "C102": "O103 1.41, C101 1.47, C104 1.50, W65 2.19", "O103": "C102 1.41, W70 2.08, W69 2.19", "F107": "C104 1.41, W64 2.45", "H127": "W68 1.79", "H128": "W68 1.81"}, "bader_charges_e": {"W64": 0.17, "W65": 0.27, "W69": 0.32, "W70": 0.55, "W71": 0.32, "W75": 0.36, "O99": -1.14, "C100": 0.25, "C101": -0.27, "C102": 0.29, "O103": -1.13, "F107": -0.67, "H127": -0.15, "H128": -0.14}, "work_function_eV": 5.24, "dipole_e_Å": -0.15, "other_bonds_since_the_reactants": "W68–H127 and W68–H128 formed"}, {"state": "intermediate 1", "is": "a minimum", "energy_eV": -1.47, "lengths_Å": {"H128–O103": 2.85, "H127–H128": 2.32, "H127–W69": 3.82, "O99–W70": 2.13, "O99–W75": 2.1, "C100–W71": 2.19, "C101–W65": 2.35, "C101–W71": 2.57, "C102–W65": 2.19, "O103–W69": 2.2, "O103–W70": 2.07, "F107–W64": 2.44}, "bonded_neighbours_Å": {"W64": "F107 2.44, 10 W at 2.64 to 3.16", "W65": "C102 2.19, C101 2.35, 10 W at 2.61 to 3.30", "W69": "H128 1.88, O103 2.20, 10 W at 2.68 to 3.30", "W70": "O103 2.07, O99 2.13, 10 W at 2.60 to 3.29", "W71": "C100 2.19, C101 2.57, 10 W at 2.71 to 3.29", "W75": "O99 2.10, 10 W at 2.60 to 3.18", "O99": "C100 1.43, W75 2.10, W70 2.13", "C100": "O99 1.43, C101 1.48, C108 1.51, W71 2.19", "C101": "H112 1.09, C102 1.47, C100 1.48, W65 2.35, W71 2.57", "C102": "O103 1.41, C101 1.47, C104 1.50, W65 2.19", "O103": "C102 1.41, W70 2.07, W69 2.20", "F107": "C104 1.41, W64 2.44", "H127": "W68 1.82, W84 1.93", "H128": "W68 1.87, W69 1.88"}, "bader_charges_e": {"W64": 0.19, "W65": 0.26, "W69": 0.43, "W70": 0.56, "W71": 0.32, "W75": 0.35, "O99": -1.14, "C100": 0.25, "C101": -0.26, "C102": 0.29, "O103": -1.13, "F107": -0.67, "H127": -0.41, "H128": -0.42}, "work_function_eV": 5.27, "dipole_e_Å": -0.18, "other_bonds_since_the_reactants": "W68–H127, W68–H128, W69–H128 and W84–H127 formed"}, {"state": "saddle 2", "is": "a saddle", "energy_eV": -1.46, "lengths_Å": {"H128–O103": 2.95, "H127–H128": 2.39, "H127–W69": 3.7, "O99–W70": 2.13, "O99–W75": 2.09, "C100–W71": 2.2, "C101–W65": 2.35, "C101–W71": 2.57, "C102–W65": 2.19, "O103–W69": 2.2, "O103–W70": 2.07, "F107–W64": 2.45}, "angles_deg": {"H127–H128–O103": 124, "W69–O103–H128": 41, "W70–O103–H128": 116}, "imaginary_wavenumber_per_cm": 200, "bonded_neighbours_Å": {"W64": "F107 2.45, 10 W at 2.65 to 3.16", "W65": "C102 2.19, C101 2.35, 10 W at 2.61 to 3.28", "W69": "H128 1.92, O103 2.20, 10 W at 2.70 to 3.28", "W70": "O103 2.07, O99 2.13, 10 W at 2.60 to 3.29", "W71": "C100 2.20, C101 2.57, 10 W at 2.72 to 3.29", "W75": "O99 2.09, 10 W at 2.60 to 3.17", "O99": "C100 1.43, W75 2.09, W70 2.13", "C100": "O99 1.43, C101 1.48, C108 1.51, W71 2.20", "C101": "H112 1.09, C102 1.47, C100 1.48, W65 2.35, W71 2.57", "C102": "O103 1.41, C101 1.47, C104 1.50, W65 2.19", "O103": "C102 1.41, W70 2.07, W69 2.20", "F107": "C104 1.41, W64 2.45", "H127": "W68 1.84, W84 1.90", "H128": "W68 1.86, W69 1.92"}, "bader_charges_e": {"W64": 0.18, "W65": 0.27, "W69": 0.42, "W70": 0.56, "W71": 0.32, "W75": 0.35, "O99": -1.14, "C100": 0.25, "C101": -0.27, "C102": 0.3, "O103": -1.13, "F107": -0.67, "H127": -0.4, "H128": -0.43}, "work_function_eV": 5.27, "dipole_e_Å": -0.18, "other_bonds_since_the_reactants": "W68–H127, W68–H128 and W84–H127 formed"}, {"state": "intermediate 2", "is": "a minimum", "energy_eV": -1.51, "lengths_Å": {"H128–O103": 3.18, "H127–H128": 2.69, "H127–W69": 3.74, "O99–W70": 2.12, "O99–W75": 2.1, "C100–W71": 2.19, "C101–W65": 2.34, "C101–W71": 2.56, "C102–W65": 2.19, "O103–W69": 2.19, "O103–W70": 2.08, "F107–W64": 2.45}, "bonded_neighbours_Å": {"W64": "F107 2.45, 10 W at 2.66 to 3.16", "W65": "C102 2.19, C101 2.34, 10 W at 2.61 to 3.25", "W69": "H128 2.03, O103 2.19, 10 W at 2.66 to 3.25", "W70": "O103 2.08, O99 2.12, 10 W at 2.60 to 3.28", "W71": "C100 2.19, C101 2.56, 10 W at 2.72 to 3.28", "W75": "O99 2.10, 10 W at 2.61 to 3.17", "O99": "C100 1.43, W75 2.10, W70 2.12", "C100": "O99 1.43, C101 1.48, C108 1.51, W71 2.19", "C101": "H112 1.09, C102 1.47, C100 1.48, W65 2.34, W71 2.56", "C102": "O103 1.41, C101 1.47, C104 1.50, W65 2.19", "O103": "C102 1.41, W70 2.08, W69 2.19", "F107": "C104 1.41, W64 2.45", "H127": "W68 1.84, W84 1.91", "H128": "W68 1.91, W73 2.03, W69 2.03"}, "bader_charges_e": {"W64": 0.18, "W65": 0.27, "W69": 0.39, "W70": 0.56, "W71": 0.32, "W75": 0.35, "O99": -1.14, "C100": 0.25, "C101": -0.27, "C102": 0.3, "O103": -1.13, "F107": -0.67, "H127": -0.41, "H128": -0.46}, "work_function_eV": 5.26, "dipole_e_Å": -0.17, "other_bonds_since_the_reactants": "W68–H127, W68–H128, W69–H128, W73–H128 and W84–H127 formed"}, {"state": "saddle 3", "is": "a saddle", "energy_eV": -1.45, "lengths_Å": {"H128–O103": 3.19, "H127–H128": 2.64, "H127–W69": 3.33, "O99–W70": 2.12, "O99–W75": 2.09, "C100–W71": 2.19, "C101–W65": 2.35, "C101–W71": 2.55, "C102–W65": 2.19, "O103–W69": 2.2, "O103–W70": 2.08, "F107–W64": 2.48}, "angles_deg": {"H127–H128–O103": 94, "W69–O103–H128": 39, "W70–O103–H128": 110}, "imaginary_wavenumber_per_cm": 256, "bonded_neighbours_Å": {"W64": "F107 2.48, 10 W at 2.67 to 3.17", "W65": "C102 2.19, C101 2.35, 10 W at 2.61 to 3.24", "W69": "H128 2.03, O103 2.20, 10 W at 2.66 to 3.24", "W70": "O103 2.08, O99 2.12, 10 W at 2.60 to 3.29", "W71": "C100 2.19, C101 2.55, 10 W at 2.71 to 3.29", "W75": "O99 2.09, 10 W at 2.61 to 3.17", "O99": "C100 1.43, W75 2.09, W70 2.12", "C100": "O99 1.43, C101 1.48, C108 1.51, W71 2.19", "C101": "H112 1.09, C102 1.47, C100 1.48, W65 2.35, W71 2.55", "C102": "O103 1.41, C101 1.47, C104 1.50, W65 2.19", "O103": "C102 1.41, W70 2.08, W69 2.20", "F107": "C104 1.41, W64 2.48", "H127": "W84 1.86, W68 1.92", "H128": "W68 1.90, W73 2.02, W69 2.03"}, "bader_charges_e": {"W64": 0.21, "W65": 0.28, "W69": 0.38, "W70": 0.56, "W71": 0.32, "W75": 0.36, "O99": -1.14, "C100": 0.25, "C101": -0.27, "C102": 0.29, "O103": -1.13, "F107": -0.67, "H127": -0.42, "H128": -0.46}, "work_function_eV": 5.26, "dipole_e_Å": -0.17, "other_bonds_since_the_reactants": "W68–H127, W68–H128, W73–H128 and W84–H127 formed"}, {"state": "intermediate 3", "is": "a minimum", "energy_eV": -1.46, "lengths_Å": {"H128–O103": 3.21, "H127–H128": 2.67, "H127–W69": 3.18, "O99–W70": 2.13, "O99–W75": 2.09, "C100–W71": 2.2, "C101–W65": 2.35, "C101–W71": 2.54, "C102–W65": 2.19, "O103–W69": 2.2, "O103–W70": 2.08, "F107–W64": 2.49}, "other_bonds_since_the_reactants": "W64–H127, W68–H127, W68–H128, W69–H128, W73–H128 and W84–H127 formed"}, {"state": "saddle 4", "is": "a saddle", "energy_eV": -1.13, "lengths_Å": {"H128–O103": 3.32, "H127–H128": 2.19, "H127–W69": 2.39, "O99–W70": 2.12, "O99–W75": 2.09, "C100–W71": 2.2, "C101–W65": 2.35, "C101–W71": 2.53, "C102–W65": 2.19, "O103–W69": 2.2, "O103–W70": 2.08, "F107–W64": 2.57}, "angles_deg": {"H127–H128–O103": 73, "W69–O103–H128": 39, "W70–O103–H128": 108}, "imaginary_wavenumber_per_cm": 736, "bonded_neighbours_Å": {"W64": "H127 1.92, 10 W at 2.65 to 3.24", "W65": "C102 2.19, C101 2.35, 10 W at 2.61 to 3.23", "W69": "H128 2.11, O103 2.20, 10 W at 2.67 to 3.23", "W70": "O103 2.08, O99 2.12, 10 W at 2.61 to 3.30", "W71": "C100 2.20, C101 2.53, 10 W at 2.71 to 3.30", "W75": "O99 2.09, 10 W at 2.61 to 3.18", "O99": "C100 1.43, W75 2.09, W70 2.12", "C100": "O99 1.43, C101 1.47, C108 1.51, W71 2.20", "C101": "H112 1.09, C102 1.47, C100 1.47, W65 2.35, W71 2.53", "C102": "O103 1.42, C101 1.47, C104 1.51, W65 2.19", "O103": "C102 1.42, W70 2.08, W69 2.20", "F107": "C104 1.40", "H127": "W68 1.89, W64 1.92", "H128": "W68 1.91, W73 1.94, W69 2.11"}, "bader_charges_e": {"W64": 0.21, "W65": 0.28, "W69": 0.43, "W70": 0.57, "W71": 0.31, "W75": 0.36, "O99": -1.14, "C100": 0.25, "C101": -0.28, "C102": 0.29, "O103": -1.12, "F107": -0.67, "H127": -0.43, "H128": -0.45}, "work_function_eV": 5.26, "dipole_e_Å": -0.17, "other_bonds_since_the_reactants": "W68–H127, W68–H128 and W73–H128 formed"}, {"state": "intermediate 4", "is": "a minimum", "energy_eV": -1.26, "lengths_Å": {"H128–O103": 3.36, "H127–H128": 2.0, "H127–W69": 1.91, "O99–W70": 2.12, "O99–W75": 2.09, "C100–W71": 2.2, "C101–W65": 2.35, "C101–W71": 2.54, "C102–W65": 2.19, "O103–W69": 2.2, "O103–W70": 2.08, "F107–W64": 2.58}, "other_bonds_since_the_reactants": "W64–H127, W68–H127, W68–H128, W69–H128 and W73–H128 formed"}, {"state": "saddle 5", "is": "a saddle", "energy_eV": 0.74, "lengths_Å": {"H128–O103": 1.25, "H127–H128": 1.02, "H127–W69": 1.84, "O99–W70": 2.13, "O99–W75": 2.07, "C100–W71": 2.18, "C101–W65": 2.39, "C101–W71": 2.45, "C102–W65": 2.21, "O103–W69": 2.85, "O103–W70": 2.17, "F107–W64": 2.8}, "angles_deg": {"H127–H128–O103": 173, "W69–O103–H128": 42, "W70–O103–H128": 105}, "imaginary_wavenumber_per_cm": 982, "bonded_neighbours_Å": {"W64": "10 W at 2.68 to 3.19", "W65": "C102 2.21, C101 2.39, 10 W at 2.64 to 3.29", "W69": "H127 1.84, H128 2.09, 10 W at 2.65 to 3.29", "W70": "O99 2.13, O103 2.17, 10 W at 2.61 to 3.30", "W71": "C100 2.18, C101 2.45, 10 W at 2.69 to 3.30", "W75": "O99 2.07, 10 W at 2.60 to 3.18", "O99": "C100 1.43, W75 2.07, W70 2.13", "C100": "O99 1.43, C101 1.47, C108 1.51, W71 2.18", "C101": "H112 1.09, C102 1.47, C100 1.47, W65 2.39, W71 2.45", "C102": "O103 1.41, C101 1.47, C104 1.52, W65 2.21", "O103": "H128 1.25, C102 1.41, W70 2.17", "F107": "C104 1.38", "H127": "W69 1.84", "H128": "O103 1.25, W69 2.09"}, "bader_charges_e": {"W64": 0.08, "W65": 0.29, "W69": 0.2, "W70": 0.54, "W71": 0.32, "W75": 0.37, "O99": -1.13, "C100": 0.24, "C101": -0.29, "C102": 0.29, "O103": -1.08, "F107": -0.68, "H127": -0.35, "H128": 0.39}, "work_function_eV": 5.29, "dipole_e_Å": -0.2}, {"state": "the path's end", "is": "a minimum", "energy_eV": 0.21, "lengths_Å": {"H128–O103": 0.97, "H127–H128": 2.82, "H127–W69": 1.89, "O99–W70": 2.15, "O99–W75": 2.07, "C100–W71": 2.19, "C101–W65": 2.39, "C101–W71": 2.44, "C102–W65": 2.2, "O103–W69": 2.99, "O103–W70": 2.26, "F107–W64": 2.93}, "bonded_neighbours_Å": {"W64": "H127 2.07, 10 W at 2.67 to 3.17", "W65": "C102 2.20, C101 2.39, 10 W at 2.65 to 3.25", "W69": "H127 1.89, 10 W at 2.60 to 3.25", "W70": "O99 2.15, O103 2.26, 10 W at 2.62 to 3.31", "W71": "C100 2.19, C101 2.44, 10 W at 2.70 to 3.31", "W75": "O99 2.07, 10 W at 2.60 to 3.19", "O99": "C100 1.43, W75 2.07, W70 2.15", "C100": "O99 1.43, C101 1.47, C108 1.51, W71 2.19", "C101": "H112 1.09, C100 1.47, C102 1.47, W65 2.39, W71 2.44", "C102": "O103 1.46, C101 1.47, C104 1.52, W65 2.20", "O103": "H128 0.97, C102 1.46, W70 2.26", "F107": "C104 1.36", "H127": "W69 1.89, W68 2.04, W64 2.07", "H128": "O103 0.97"}, "bader_charges_e": {"W64": 0.16, "W65": 0.31, "W69": 0.13, "W70": 0.47, "W71": 0.32, "W75": 0.38, "O99": -1.14, "C100": 0.24, "C101": -0.29, "C102": 0.19, "O103": -1.12, "F107": -0.68, "H127": -0.49, "H128": 0.61}, "work_function_eV": 5.18, "dipole_e_Å": -0.11, "other_bonds_since_the_reactants": "W64–H127 and W68–H127 formed"}, {"state": "the surface after the step", "is": "a minimum", "lengths_Å": {"H127–W69": 1.91}, "bonded_neighbours_Å": {"W64": "H127 2.05, 10 W at 2.67 to 3.17", "W65": "10 W at 2.67 to 3.16", "W69": "H127 1.91, 10 W at 2.67 to 3.16", "W70": "10 W at 2.66 to 3.16", "W71": "10 W at 2.67 to 3.15", "W75": "10 W at 2.62 to 3.13", "H127": "W69 1.91, W64 2.05, W68 2.06"}, "bader_charges_e": {"W64": 0.09, "W65": -0.07, "W69": 0.15, "W70": -0.04, "W71": -0.04, "W75": 0.04, "H127": -0.49}, "work_function_eV": 5.16, "dipole_e_Å": -0.1, "other_bonds_since_the_reactants": "W64–H127 and W68–H127 formed"}, {"state": "the leaving gas", "is": "a molecule of C₅H₂O₂F₆", "lengths_Å": {"H128–O103": 1.02}, "bonded_neighbours_Å": {"O99": "C100 1.24", "C100": "O99 1.24, C101 1.43, C108 1.54", "C101": "H112 1.08, C102 1.37, C100 1.43", "C102": "O103 1.30, C101 1.37, C104 1.52", "O103": "H128 1.02, C102 1.30", "F107": "C104 1.34", "H128": "O103 1.02"}, "bader_charges_e": {"O99": -1.15, "C100": 0.98, "C101": 0.01, "C102": 0.71, "O103": -1.16, "F107": -0.66, "H128": 0.65}, "homo_lumo_gap_eV": {"r²SCAN+rVV10": 3.72}}], "vibrations_at_its_top": {"method": "r²SCAN+rVV10, harmonic, with imaginary wavenumbers written as negative", "moving_atoms": "C5H3F6O2", "zero_point_energy_less_the_reactants_eV": 0.1, "wavenumbers_per_cm": [3136, 1721, 1426, 1375, 1290, 1253, 1222, 1195, 1171, 1162, 1147, 1108, 1091, 1041, 991, 963, 919, 807, 783, 770, 702, 677, 622, 603, 578, 534, 513, 499, 494, 450, 432, 418, 378, 340, 319, 278, 243, 219, 192, 149, 136, 108, 88, 86, 68, 52, 42, -987]}, "positions_Å": {"saddle 5": "W64 2.28 3.79 12.68; W65 2.05 6.54 12.73; W69 4.86 4.83 12.61; W70 4.71 7.61 12.80; W71 1.88 9.29 12.75; W75 4.50 10.39 12.58; O99 4.16 9.13 14.19; C100 2.83 9.17 14.70; C101 2.15 7.87 14.72; C102 2.84 6.57 14.79; O103 4.24 6.67 14.69; C104 2.48 5.60 15.91; F105 1.37 5.95 16.56; F106 3.46 5.49 16.80; F107 2.27 4.33 15.43; C108 2.82 9.92 16.01; F109 3.31 9.14 17.00; F110 3.59 11.02 15.97; F111 1.58 10.27 16.36; H112 1.21 7.89 15.28; H127 4.89 4.51 14.43; H128 4.65 5.49 14.58", "the surface after the step": "W64 2.30 3.80 12.64; W65 2.13 6.55 12.63; W68 5.00 2.15 12.63; W69 4.83 4.91 12.62; W70 4.61 7.61 12.61; W71 1.95 9.30 12.61; W75 4.45 10.33 12.56; H127 4.02 3.59 13.73"}}], "rates": {"about": "Rates are by transition-state theory, from each named method's energies on r²SCAN+rVV10's structures, with a value for each temperature. The spread is the range of the methods' logarithms. rev-vdW-DF2 and optB88-vdW are close kin, so their agreement shows little. Gases are ideal, with their translation, rigid rotation, symmetry number and spin. Calculated vibrations are r²SCAN+rVV10's harmonic ones, of the whole molecule and of the surface's light atoms that it engages. A small imaginary one counts as real, and any under 50 cm⁻¹ is raised to that. Every site is taken to cover 0.2 nm², to match the calculated one, to ignore its neighbours and to trap each molecule that strikes it while it's empty. Desorption follows from that by detailed balance. “At once” marks a constant over kT/h, about 10¹³ s⁻¹, where this theory fails and no spread is given. A reaction's rate is how fast an unreacted site is converted for good, if that were its only reaction. A layer's group that leaves as a molecule counts as lost only once it's in the gas. The rate includes the wait for a molecule, so it can't exceed the collisions, and methods that all reach that limit may still differ on the barrier. Tunnelling, other conformers and a weakly bound molecule's free gliding are left out, so the spread isn't the whole error. These are single steps on an ideal face, and not rates of growth.", "celsius": [150, 250, 350, 450], "gas_pressure_Pa": 10, "log10_collisions_with_a_site_per_second": [5.3, 5.2, 5.2, 5.1], "the_whole_molecule": {"vibrations": "calculated", "entropy_of_adsorption_J_per_mol_K_at_250_C_and_1_bar": -118, "desorption": {"log10_prefactor_per_second_at_250_C": 15.1, "arrhenius_activation_energy_eV_at_250_C": {"r²SCAN+rVV10": 0.6, "rev-vdW-DF2": 0.44, "optB88-vdW": 0.38}, "log10_rate_constant_per_second": {"r²SCAN+rVV10": [8.0, 9.4, 10.3, 10.9], "rev-vdW-DF2": [9.9, 10.9, 11.6, 12.1], "optB88-vdW": [10.6, 11.5, 12.1, 12.5], "spread": [2.6, 2.1, 1.8, 1.6]}}, "log10_share_of_sites_taken_if_it_did_not_react": {"r²SCAN+rVV10": [-2.7, -4.1, -5.1, -5.8], "rev-vdW-DF2": [-4.7, -5.7, -6.4, -6.9], "optB88-vdW": [-5.4, -6.3, -6.9, -7.3], "spread": [2.7, 2.2, 1.8, 1.5]}}, "reactions": [{"equation": "C₅HF₆O₂* + H₂ → Hhfac + H*", "note": "Its path passes through a minimum at -1.51 eV in r²SCAN+rVV10, and its rate includes the wait there, with another state's vibrations standing in for that minimum's.", "vibrations": "calculated", "over_its_transition_state_from_the_bound_molecule": {"log10_prefactor_per_second_at_250_C": 12.7, "arrhenius_activation_energy_eV_at_250_C": {"r²SCAN+rVV10": 1.39, "rev-vdW-DF2": 1.26, "optB88-vdW": 1.25}, "log10_rate_constant_per_second": {"r²SCAN+rVV10": [-3.9, -0.7, 1.4, 3.0], "rev-vdW-DF2": [-2.3, 0.6, 2.5, 3.9], "optB88-vdW": [-2.2, 0.6, 2.6, 4.0], "spread": [1.7, 1.3, 1.2, 1.0]}}, "log10_reverse_rate_constant_per_second": {"r²SCAN+rVV10": [7.9, 8.8, 9.5, 10.0], "rev-vdW-DF2": [8.8, 9.6, 10.1, 10.5], "optB88-vdW": [8.8, 9.6, 10.2, 10.6], "spread": [0.9, 0.8, 0.7, 0.6]}, "desorption_of_its_by_product": {"log10_prefactor_per_second_at_250_C": 19.9, "arrhenius_activation_energy_eV_at_250_C": {"r²SCAN+rVV10": 3.39, "rev-vdW-DF2": 2.79, "optB88-vdW": 2.92}, "log10_rate_constant_per_second": {"r²SCAN+rVV10": [-20.5, -12.7, -7.5, -3.8], "rev-vdW-DF2": [-13.3, -6.9, -2.6, 0.4], "optB88-vdW": [-15.0, -8.3, -3.8, -0.5], "spread": [7.2, 5.8, 4.9, 4.2]}}, "log10_chance_that_a_colliding_molecule_reacts_before_it_leaves": {"r²SCAN+rVV10": [-40.2, -31.6, -25.9, -21.7], "rev-vdW-DF2": [-34.3, -26.9, -21.9, -18.3], "optB88-vdW": [-36.6, -28.8, -23.5, -19.6], "spread": [5.9, 4.7, 4.0, 3.4]}, "log10_rate_per_site_per_second": {"r²SCAN+rVV10": [-42.5, -30.6, -22.5, -16.9], "rev-vdW-DF2": [-33.9, -23.5, -16.9, -13.2], "optB88-vdW": [-35.4, -24.8, -18.4, -14.5], "spread": [8.6, 7.1, 5.6, 3.7]}}]}, "notes_on_the_results": {"doubts": ["The bound molecule has a bond far longer than in the gas (H–H, by 21%), so it's only loosely called whole."]}, "run_times": ["r²SCAN+rVV10 relaxation, with the learned potential PET-MAD choosing the steps, 8 runs (113 to 128 atoms): 177 to 710 s each on 16 vCPUs (AMD EPYC, Intel Xeon).", "r²SCAN+rVV10 single point, with a search for lower electronic states, 22 runs (113 to 128 atoms): 1,064 to 4,066 s each on 16 vCPUs (AMD EPYC, Intel Xeon).", "r²SCAN+rVV10 relaxation of a molecule in the DFT code, with the learned potential PET-MAD choosing the steps, 3 runs (2 to 15 atoms): 11 to 73 s each on 8 vCPUs (AMD EPYC, Intel Xeon).", "r²SCAN+rVV10 single point of a molecule in the DFT code, with a search for lower electronic states, 3 runs (2 to 15 atoms): 14 to 95 s each on 8 vCPUs (AMD EPYC, Intel Xeon).", "search for the step's paths with the learned potential PET-MAD and D3(BJ) (128 atoms): 2,873 s on 32 vCPUs (AMD EPYC).", "r²SCAN+rVV10 search for saddles and their ends in the DFT code, with the learned potential PET-MAD choosing the steps, 2 runs (128 atoms): 4,315 to 4,928 s each on 16 vCPUs (AMD EPYC, Intel Xeon).", "r²SCAN+rVV10 search for saddles and their ends in the DFT code, with the learned potential PET-MAD choosing the steps, 2 runs (128 atoms): 153 to 1,273 s each on one H100.", "anneals by molecular dynamics, and relaxations with a learned potential, and not DFT, 2 runs (113 atoms): 44 to 50 s each on one shared H100.", "rev-vdW-DF2 single point of a molecule in the DFT code, with a search for lower electronic states, 3 runs (2 to 15 atoms): 11 to 129 s each on 8 vCPUs (AMD EPYC, Intel Xeon).", "optB88-vdW single point of a molecule in the DFT code, with a search for lower electronic states, 3 runs (2 to 15 atoms): 9 to 131 s each on 8 vCPUs (AMD EPYC, Intel Xeon).", "RPBE single point of a molecule in the DFT code, with a search for lower electronic states, 3 runs (2 to 15 atoms): 6 to 84 s each on 8 vCPUs (AMD EPYC, Intel Xeon).", "rev-vdW-DF2 single point, with a search for lower electronic states (126 atoms): 820 s on 16 vCPUs (Intel Xeon).", "optB88-vdW single point, with a search for lower electronic states (126 atoms): 629 s on 16 vCPUs (AMD EPYC).", "RPBE single point, with a search for lower electronic states (126 atoms): 562 s on 16 vCPUs (AMD EPYC).", "rev-vdW-DF2 single points on 10 structures in the DFT code, with a search for lower electronic states (128 atoms): 6,349 s on 16 vCPUs (AMD EPYC).", "optB88-vdW single points on 10 structures in the DFT code, with a search for lower electronic states (128 atoms): 5,670 s on 16 vCPUs (AMD EPYC).", "RPBE single points on 10 structures in the DFT code, with a search for lower electronic states (128 atoms): 4,896 s on 16 vCPUs (AMD EPYC).", "rev-vdW-DF2 single points on 4 structures in the DFT code, with a search for lower electronic states (128 atoms): 2,632 s on 16 vCPUs (AMD EPYC).", "optB88-vdW single points on 4 structures in the DFT code, with a search for lower electronic states (128 atoms): 4,250 s on 16 vCPUs (AMD EPYC).", "RPBE single points on 4 structures in the DFT code, with a search for lower electronic states (128 atoms): 5,786 s on 16 vCPUs (Intel Xeon).", "r²SCAN+rVV10 force constants by finite differences in the DFT code, 7 runs (113 to 128 atoms): 839 to 13,913 s each on 16 vCPUs (AMD EPYC, Intel Xeon).", "r²SCAN+rVV10 force constants by finite differences in the DFT code, 2 runs (2 to 15 atoms): 23 to 1,641 s each on 8 vCPUs (AMD EPYC, Intel Xeon)."]}